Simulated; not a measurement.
{"formula": "Fe2AlGe", "space_group": "P4/mmm", "property": "electric field gradients and quadrupole couplings", "method": {"name": "r²SCAN", "program": "dft", "known_error": "In our tests on 74 crystals, none a known magnet or with a U, 83 quadrupole couplings lay typically 10% from the measured ones, but small ones can be far off, and in four salts with nearly degenerate d orbitals Fe's Mössbauer splittings were mostly 1.6 to 3 times too large."}, "notes": ["The gradients are for atoms at rest. Vzz is the tensor's principal value of largest size. A coupling is the size of eQVzz/h, for the isotope's tabulated quadrupole moment Q (Stone, IAEA, INDC(NDS)-0833, 2021).", "The gradients are those of the magnetic state, whose order, uneven filling of the orbitals or slight distortion can give a site a gradient or an asymmetry that the structure's symmetry forbids. Where it makes a site's atoms differ, the largest is given. An NQR line leaves out the hyperfine field of that order, which would split it.", "The remaining notes are on the crystal's structure and ground state.", "r²SCAN puts the magnetic metals Cr, Fe and Co too low in energy beside many of their compounds, so one that has been made can seem unstable, most of all where that element is among its competing phases.", "r²SCAN can give a metal moments that are too large, or that the real one lacks, and can choose the wrong order."], "caution": "Some of these results are doubtful; see the notes after them.", "values": {"sites": {"Fe": {"Vzz_1e21_V_per_m2": -3.86, "asymmetry": 0.34}, "Al": {"Vzz_1e21_V_per_m2": -1.56, "asymmetry": 0.0, "Vzz_axis": "along c", "isotope": "27Al", "quadrupole_coupling_size_MHz": 5.55, "highest_NQR_line_MHz": 1.66}, "Ge": {"Vzz_1e21_V_per_m2": 2.23, "asymmetry": 0.0, "isotope": "73Ge", "quadrupole_coupling_size_MHz": 10.6, "highest_NQR_line_MHz": 1.76}}}, "structure": {"cell": {"a": 4.04, "c": 3.002}, "sites": [["Fe", "2e", 0, 0.5, 0.5], ["Al", "1a", 0, 0, 0], ["Ge", "1c", 0.5, 0.5, 0]], "relaxed_in": "r²SCAN", "starting_structure": "a calculated one from the Alexandria database"}, "ground_state": {"method": "r²SCAN", "program": "dft", "energy_above_hull_meV_per_atom": 175, "magnetic_order": "antiferromagnetic", "kind_of_order_is_decided_in_this_method": false}, "notes_on_the_results": {"notes": ["By Löwdin's projections, Al's p orbital along the axis of Vzz holds 0.88 electrons, and the two across it 0.75 each on average. These counts move charge from anions to cations, so they compare only between sites with like neighbours, and to about 0.03 electron. In our tests an imbalance of under 0.2 electron followed the gradient poorly.", "At Fe and Ge, a coarser mesh of k-points may change the gradient by up to a quarter, or by 0.04 × 10²¹ V/m² where it is small.", "The remaining notes are on the crystal's structure and ground state.", "The magnetic order is undecided, since a last start reached a state below the one that is given, and no other orders were tried there.", "Relaxed from the opposed order's symmetrised structure and larger moments, the crystal reaches a state with parallel spins that lies 33 meV per Fe below the state that is given."]}, "run_times": {"this_property": ["r²SCAN single point with electric field gradients, 2 runs (4 atoms, spin-polarised): 39 s (7,600 k-points) and 95 s (20,000 k-points) on 16 vCPUs (AMD EPYC).", "r²SCAN single point (4 atoms, 4,608 k-points, spin-polarised): 32 s on 16 vCPUs (AMD EPYC).", "Together these used 44 vCPU-minutes."]}}